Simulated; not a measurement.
{"series": "Permittivity and gap: a (001) superlattice of perovskite SrTiO₃ and BaZrO₃, stress-free", "what_changes": "the number of planes of each", "about": "These values are gathered from the members' own records, and the series may have further members that aren't given here. A pair of members is compared in the methods that have both. The methods disagree on it if two put it in opposite orders, each by more than any stated margin, and it's otherwise too close to tell if one is within that margin. Signs are counted likewise. A percentage is null where the mean size is within the margin. Agreement between methods doesn't show that they're right.", "quantities": [{"quantity": "1000 over the mean static permittivity", "methods_and_checks": [{"for": ["SrTiO₃ alone"], "about": "DFT in VASP at 0 K, in small ordered cells, from structures that the learned potential PET-MAD proposed. Each functional has its own relaxations. A ferroelectric cell's permittivity is that of one frozen domain. So a dopant or strain that makes it more polar can lower it here, and yet raise it at room temperature, by bringing the Curie point nearer. No such permittivity has a check against measurements. Of the checks against measurements that bear on such cells, r²SCAN+rVV10 passed 2 and missed 2, as the members' records say. Undoped SrTiO₃ is slightly ferroelectric here in r²SCAN+rVV10 and PBEsol, but not in the LDA, so a change that undoes this can raise its permittivity. The real crystal isn't polar even when cold, because of its ions' quantum motion, which is left out here."}, {"for": ["3 and 1", "1 and 1", "2 and 2"], "about": "DFT in VASP at 0 K, in small ordered cells, from structures that the learned potential PET-MAD proposed. Each functional has its own relaxations. A ferroelectric cell's permittivity is that of one frozen domain. So a dopant or strain that makes it more polar can lower it here, and yet raise it at room temperature, by bringing the Curie point nearer. No such permittivity has a check against measurements. Of the checks against measurements that bear on such cells, r²SCAN+rVV10 passed 2 and missed 2, as the members' records say. None was of a superlattice. Undoped SrTiO₃ is slightly ferroelectric here in r²SCAN+rVV10 and PBEsol, but not in the LDA, so a change that undoes this can raise its permittivity. The real crystal isn't polar even when cold, because of its ions' quantum motion, which is left out here."}], "members": [{"member": "SrTiO₃ alone", "note": "By formal charges, its ions' shifts give a polarisation in µC/cm² of 8.6 in r²SCAN+rVV10, 13.5 in PBEsol and 0 in the LDA. Its own record lists a doubt.", "r²SCAN+rVV10": 1.5, "PBEsol": 3.1, "LDA": 1.5}, {"member": "3 and 1", "note": "By formal charges, its ions' shifts give a polarisation in µC/cm² of 18.5 in r²SCAN+rVV10, 20.3 in PBEsol and 16.6 in the LDA. Its own record lists a doubt.", "r²SCAN+rVV10": 16.3, "PBEsol": 16.2, "LDA": 14.1}, {"member": "1 and 1", "note": "By formal charges, its ions' shifts give a polarisation in µC/cm² of 17.2 in r²SCAN+rVV10, 18.3 in PBEsol and 16 in the LDA. Its own record lists a doubt.", "r²SCAN+rVV10": 24.3, "PBEsol": 22.5, "LDA": 22.8}, {"member": "2 and 2", "note": "By formal charges, its ions' shifts give a polarisation in µC/cm² of 19 in r²SCAN+rVV10, 19.9 in PBEsol and 18.2 in the LDA. Its own record lists a doubt.", "r²SCAN+rVV10": 26.5, "PBEsol": 24.3, "LDA": 25.5}], "agreement": {"margin": 0.4, "all methods": {"on_each_member's_sign": {"agree": 4, "disagree": 0}, "on_each_pair's_order": {"agree": 6, "disagree": 0}}, "PBEsol against r²SCAN+rVV10": {"on_each_member's_sign": {"agree": 4, "disagree": 0}, "on_each_pair's_order": {"agree": 6, "disagree": 0}, "mean_difference": -0.625, "mean_absolute_difference_as_percent_of_the_mean_size": 8.3, "mean_absolute_difference_in_changes_between_members_as_percent_of_their_mean_size": 15.8}, "LDA against r²SCAN+rVV10": {"on_each_member's_sign": {"agree": 4, "disagree": 0}, "on_each_pair's_order": {"agree": 6, "disagree": 0}, "mean_difference": -1.18, "mean_absolute_difference_as_percent_of_the_mean_size": 6.9, "mean_absolute_difference_in_changes_between_members_as_percent_of_their_mean_size": 8.6}}}, {"quantity": "the gap, in eV", "methods_and_checks": [{"for": ["SrTiO₃ alone"], "about": "DFT in VASP at 0 K, in small ordered cells, from structures that the learned potential PET-MAD proposed. Each functional has its own relaxations, but for the hybrids and any G₀W₀, which are on the r²SCAN+rVV10 structures. Of the checks against measurements that bear on such cells, HSE06 passed 1 and missed none, as the members' records say."}, {"for": ["3 and 1", "1 and 1", "2 and 2"], "about": "DFT in VASP at 0 K, in small ordered cells, from structures that the learned potential PET-MAD proposed. Each functional has its own relaxations, but for the hybrids and any G₀W₀, which are on the r²SCAN+rVV10 structures. Of the checks against measurements that bear on such cells, HSE06 passed 1 and missed none, as the members' records say. None was of a superlattice."}], "members": [{"member": "SrTiO₃ alone", "note": "Its own record lists a doubt.", "r²SCAN+rVV10": 2.38, "PBEsol": 2.12, "LDA": 1.98, "HSE06": 3.49, "dielectric-dependent hybrid": 3.42}, {"member": "3 and 1", "note": "Its own record lists a doubt.", "r²SCAN+rVV10": 2.73, "PBEsol": 2.41, "LDA": 2.23, "HSE06": 3.86, "dielectric-dependent hybrid": 3.96}, {"member": "1 and 1", "note": "Its own record lists a doubt.", "r²SCAN+rVV10": 3.1, "PBEsol": 2.74, "LDA": 2.58, "HSE06": 4.26, "dielectric-dependent hybrid": 4.47}, {"member": "2 and 2", "note": "Its own record lists a doubt.", "r²SCAN+rVV10": 3.2, "PBEsol": 2.82, "LDA": 2.67, "HSE06": 4.36, "dielectric-dependent hybrid": 4.59}], "agreement": {"margin": 0.02, "all methods": {"on_each_member's_sign": {"agree": 4, "disagree": 0}, "on_each_pair's_order": {"agree": 6, "disagree": 0}}, "PBEsol against r²SCAN+rVV10": {"on_each_member's_sign": {"agree": 4, "disagree": 0}, "on_each_pair's_order": {"agree": 6, "disagree": 0}, "mean_difference": -0.33, "mean_absolute_difference_as_percent_of_the_mean_size": 11.6, "mean_absolute_difference_in_changes_between_members_as_percent_of_their_mean_size": 14.1}, "LDA against r²SCAN+rVV10": {"on_each_member's_sign": {"agree": 4, "disagree": 0}, "on_each_pair's_order": {"agree": 6, "disagree": 0}, "mean_difference": -0.488, "mean_absolute_difference_as_percent_of_the_mean_size": 17.1, "mean_absolute_difference_in_changes_between_members_as_percent_of_their_mean_size": 14.5}, "HSE06 against r²SCAN+rVV10": {"on_each_member's_sign": {"agree": 4, "disagree": 0}, "on_each_pair's_order": {"agree": 6, "disagree": 0}, "mean_difference": 1.14, "mean_absolute_difference_as_percent_of_the_mean_size": 40.0, "mean_absolute_difference_in_changes_between_members_as_percent_of_their_mean_size": 6.4}, "dielectric-dependent hybrid against r²SCAN+rVV10": {"on_each_member's_sign": {"agree": 4, "disagree": 0}, "on_each_pair's_order": {"agree": 6, "disagree": 0}, "mean_difference": 1.26, "mean_absolute_difference_as_percent_of_the_mean_size": 44.1, "mean_absolute_difference_in_changes_between_members_as_percent_of_their_mean_size": 42.0}}}, {"quantity": "1000 over the static permittivity normal to the layers", "methods_and_checks": ["DFT in VASP at 0 K, in small ordered cells, from structures that the learned potential PET-MAD proposed. Each functional has its own relaxations. A ferroelectric cell's permittivity is that of one frozen domain. So a dopant or strain that makes it more polar can lower it here, and yet raise it at room temperature, by bringing the Curie point nearer. No such permittivity has a check against measurements. Of the checks against measurements that bear on such cells, r²SCAN+rVV10 passed 2 and missed 2, as the members' records say. None was of a superlattice. Undoped SrTiO₃ is slightly ferroelectric here in r²SCAN+rVV10 and PBEsol, but not in the LDA, so a change that undoes this can raise its permittivity. The real crystal isn't polar even when cold, because of its ions' quantum motion, which is left out here."], "members": [{"member": "3 and 1", "note": "By formal charges, its ions' shifts give a polarisation in µC/cm² of 18.5 in r²SCAN+rVV10, 20.3 in PBEsol and 16.6 in the LDA. Its own record lists a doubt.", "r²SCAN+rVV10": 12.2, "PBEsol": 11.7, "LDA": 12.7}, {"member": "1 and 1", "note": "By formal charges, its ions' shifts give a polarisation in µC/cm² of 17.2 in r²SCAN+rVV10, 18.3 in PBEsol and 16 in the LDA. Its own record lists a doubt.", "r²SCAN+rVV10": 20.1, "PBEsol": 18.6, "LDA": 20.6}, {"member": "2 and 2", "note": "By formal charges, its ions' shifts give a polarisation in µC/cm² of 19 in r²SCAN+rVV10, 19.9 in PBEsol and 18.2 in the LDA. Its own record lists a doubt.", "r²SCAN+rVV10": 20.4, "PBEsol": 18.5, "LDA": 20.2}], "agreement": {"margin": 0.4, "all methods": {"on_each_member's_sign": {"agree": 3, "disagree": 0}, "on_each_pair's_order": {"agree": 2, "disagree": 0, "too_close_to_tell": 1}}, "PBEsol against r²SCAN+rVV10": {"on_each_member's_sign": {"agree": 3, "disagree": 0}, "on_each_pair's_order": {"agree": 2, "disagree": 0, "too_close_to_tell": 1}, "mean_difference": -1.3, "mean_absolute_difference_as_percent_of_the_mean_size": 7.4, "mean_absolute_difference_in_changes_between_members_as_percent_of_their_mean_size": 17.1}, "LDA against r²SCAN+rVV10": {"on_each_member's_sign": {"agree": 3, "disagree": 0}, "on_each_pair's_order": {"agree": 2, "disagree": 0, "too_close_to_tell": 1}, "mean_difference": 0.267, "mean_absolute_difference_as_percent_of_the_mean_size": 2.3, "mean_absolute_difference_in_changes_between_members_as_percent_of_their_mean_size": 8.5}}}, {"quantity": "the permittivity between fields of ±1 MV/cm normal to the layers", "methods_and_checks": ["DFT in VASP at 0 K, in small ordered cells, from structures that the learned potential PET-MAD proposed. Each functional has its own relaxations. Of the checks against measurements that bear on such cells, r²SCAN+rVV10 passed none and missed 1, as the members' records say. None was of a superlattice."], "members": [{"member": "3 and 1", "note": "Its own record lists a doubt.", "r²SCAN+rVV10": 80.3, "PBEsol": 84.5, "LDA": 78.7}, {"member": "1 and 1", "note": "Its own record lists a doubt.", "r²SCAN+rVV10": 49.5, "PBEsol": 53.4, "LDA": 48.7}, {"member": "2 and 2", "note": "Its own record lists a doubt.", "r²SCAN+rVV10": 48.6, "PBEsol": 53.5, "LDA": 49.3}], "agreement": {"margin": 2.4, "all methods": {"on_each_member's_sign": {"agree": 3, "disagree": 0}, "on_each_pair's_order": {"agree": 2, "disagree": 0, "too_close_to_tell": 1}}, "PBEsol against r²SCAN+rVV10": {"on_each_member's_sign": {"agree": 3, "disagree": 0}, "on_each_pair's_order": {"agree": 2, "disagree": 0, "too_close_to_tell": 1}, "mean_difference": 4.33, "mean_absolute_difference_as_percent_of_the_mean_size": 7.3, "mean_absolute_difference_in_changes_between_members_as_percent_of_their_mean_size": 3.2}, "LDA against r²SCAN+rVV10": {"on_each_member's_sign": {"agree": 3, "disagree": 0}, "on_each_pair's_order": {"agree": 2, "disagree": 0, "too_close_to_tell": 1}, "mean_difference": -0.567, "mean_absolute_difference_as_percent_of_the_mean_size": 1.7, "mean_absolute_difference_in_changes_between_members_as_percent_of_their_mean_size": 7.3}}}]}